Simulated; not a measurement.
{"formula": "ZnTe", "space_group": "P6_422", "property": "piezoelectric response", "method": {"name": "r²SCAN+rVV10, from the Berry phases and stresses of strained cells, the Born charges and the vibrations at Γ, at 0 K, with the response to a field in r²SCAN", "program": "dft", "known_error": "In our tests of r²SCAN on three crystals like wurtzite, d₃₃ was 2 to 20% from the measured one, and a soft crystal's coefficients, or those whose electrons' and atoms' parts largely cancel, can be much further off."}, "notes": ["The coefficients are the independent ones of one domain, in Voigt's notation, with x along a and y in the plane of a and b. e is for a held strain, and d for a free crystal.", "The values leave out spin–orbit coupling.", "The remaining notes are on the crystal's structure and ground state.", "Without spin–orbit coupling, a narrow gap in r²SCAN+rVV10 of a compound of Sb, Te, Hg or Tl can be too wide as well as too narrow.", "With spin–orbit coupling a gap in r²SCAN+rVV10 is usually too narrow, so it needn't be nearer the real one than the gap without."], "structure": {"cell": {"a": 4.272, "c": 9.674}, "sites": [["Zn", "3c", 0.5, 0, 0], ["Te", "3d", 0.5, 0, 0.5]], "relaxed_in": "r²SCAN+rVV10", "starting_structure": "a calculated one from the Materials Project"}, "values": {"largest_longitudinal_e_C_per_m2": 0.0, "largest_longitudinal_d_pC_per_N": 0.0, "largest_shear_d_pC_per_N": 15.1, "size_of_hydrostatic_d_pC_per_N": 0.0, "largest_longitudinal_g_mV_m_per_N": 0.0, "largest_thickness_coupling_k2_percent": 0.0, "largest_shear_thickness_coupling_k2_percent": 1.3, "largest_clamped_film_e31f_C_per_m2": 0.5, "largest_harvesting_figure_GPa": 1.9, "e_C_per_m2": {"e14": 0.5}, "d_pC_per_N": {"d14": 15.1}, "elastic_constants_GPa": {"C11": 94.8, "C12": 32.3, "C13": 40.6, "C33": 101, "C44": 33.4}}, "ground_state": {"method": "r²SCAN+rVV10", "program": "dft", "energy_above_hull_meV_per_atom": 141, "magnetic_order": "none"}, "notes_on_the_results": {"notes": ["Its symmetry allows a shear response alone, and no longitudinal one. Of e₁₄, +0.27 comes from the electrons with the atoms held, and +0.23 from the atoms' shifts, to which the vibration at 178 cm⁻¹ (77% Zn and 23% Te, by kinetic energy) gives +0.43.", "A plate's most nearly longitudinal thickness vibration has a coupling k² of under 0.1%, however the plate is cut. A shear thickness vibration's k² is up to 1.3%, with the normal along any direction 47° from c. Its motion is along (x, y, z) = (0.00, 1.00, 0.00) if the normal lies between x and z, with an e of 0.25 C/m² in size and a stiffness at zero field of 32.3 GPa. The static permittivity along that normal is 16.6.", "In a film that its substrate holds in the plane, the transverse coefficient e₃₁,f, which is the charge on its faces for a stretch in the plane, is up to 0.50 C/m² in size, with the film's normal along any direction normal to c. With that normal, e₃₁,f is −0.50 C/m² for a stretch along (x, y, z) = (0.00, 0.71, −0.71) if the normal lies along x, against +0.50 for one across that. Of the −0.50, −0.27 comes from the electrons with the atoms held, and −0.23 from the atoms' shifts, to which the vibration at 178 cm⁻¹ (77% Zn and 23% Te, by kinetic energy) gives −0.43. The harvesting figure e₃₁,f²/ε is up to 1.9 GPa, with the normal along any direction normal to c, where the film's relative permittivity is 15.3.", "The largest shear coefficient of any cut is 15.1 pC/N in size, with the field along any direction normal to c, and the shear in the plane normal to the field. The crystal isn't polar, so an equal pressure on all sides gives no polarisation.", "The remaining notes are on the crystal's structure and ground state.", "The crystal's relaxation began in space group P3_121 with 6 atoms in the primitive cell, and ended within 0.03 Å of the higher symmetry of space group P6_422.", "The crystal lies 141 meV per atom above another structure of this formula, a measured one (COD 1540181) in space group F-43m."]}, "run_times": {"this_property": ["r²SCAN+rVV10 finite-difference Γ-point phonons with their ground state (6 atoms, 243 k-points): 31 s on 16 vCPUs (AMD EPYC).", "r²SCAN DFPT permittivity and Born charges with their ground state (6 atoms, 243 k-points, further k-points of its own for the field's response): 34 s on 16 vCPUs (AMD EPYC).", "r²SCAN+rVV10 single point with Berry-phase polarisation, 5 runs (6 atoms, 256 k-points): 36 to 62 s each on 4 vCPUs (AMD EPYC), summing to 4.7 min.", "Together these used 36 vCPU-minutes."]}}